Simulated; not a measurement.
{"formula": "C2H3N3O4SZn", "space_group": "P-1", "property": "band gap under pressure", "method": {"name": "r²SCAN+rVV10, from cells of slightly less and more volume with the shape and atoms relaxed, at 0 K", "program": "dft", "known_error": "In our tests of r²SCAN on nine mostly stiff crystals without moments, the gap's dE/d ln V was on average 1.0 eV from the measured one and its dE/dP 7 meV per GPa, though a soft crystal's error per GPa can be many times that."}, "notes": ["The remaining notes are on the crystal's structure and ground state.", "The gap in r²SCAN+rVV10 is typically 20 to 30% too narrow, by our tests."], "caution": "Some of these results are doubtful; see the notes after them.", "structure": {"cell": {"a": 5.117, "b": 7.605, "c": 15.097, "alpha": 87.75, "beta": 88.03, "gamma": 84.09}, "sites": [["Zn", "1a", 0, 0, 0], ["Zn", "1g", 0, 0.5, 0.5], ["Zn", "2i", 0.3156, 0.391, 0.2681], ["C", "2i", -0.0021, 0.8952, 0.6907], ["C", "2i", 0.0754, 0.4846, 0.8633], ["C", "2i", 0.1935, 0.8459, 0.5647], ["C", "2i", 0.2031, 0.7046, 0.1401], ["O", "2i", 0.1912, 0.1156, 0.1026], ["O", "2i", 0.2174, 0.6142, 0.3973], ["O", "2i", 0.3466, 0.355, 0.5468], ["O", "2i", 0.3459, 0.9825, 0.9211], ["O", "2i", 0.3958, 0.4956, 0.6863], ["O", "2i", 0.4829, 0.7965, 0.8004], ["O", "2i", 0.4899, 0.8208, 0.3264], ["O", "2i", 0.5092, 0.6732, 0.9503], ["N", "2i", 0.0311, 0.7242, 0.5779], ["N", "2i", 0.0516, 0.7571, 0.0735], ["N", "2i", 0.0942, 0.2434, 0.3419], ["N", "2i", 0.1238, 0.3642, 0.9277], ["N", "2i", 0.1303, 0.5549, 0.1812], ["N", "2i", 0.1776, 0.9545, 0.6337], ["H", "2i", 0.0597, 0.0505, 0.2457], ["H", "2i", 0.1854, 0.5968, 0.8506], ["H", "2i", 0.2727, 0.3539, 0.9746], ["H", "2i", 0.2989, 0.0541, 0.6459], ["H", "2i", 0.3252, 0.8557, 0.5081], ["H", "2i", 0.3644, 0.7741, 0.1595], ["S", "2i", 0.4639, 0.1661, 0.1054], ["S", "2i", 0.4932, 0.6482, 0.3739]], "relaxed_in": "r²SCAN+rVV10", "starting_structure": "a measured one from the Crystallography Open Database"}, "values": {"gap_slope_with_pressure_meV_per_GPa": -32.5, "gap_slope_with_log_volume_eV": 0.84, "least_direct_gap_slope_with_log_volume_eV": 0.88, "hydrostatic_bulk_modulus_GPa": 25.8}, "ground_state": {"method": "r²SCAN+rVV10", "program": "dft", "energy_above_hull_meV_per_atom": 162, "band_gap_eV": 5.06, "magnetic_order": "none"}, "notes_on_the_results": {"notes": ["With 2% less and more volume (steps of 0.02 in ln V), and the shape and atoms relaxed, the pressure changes by +0.55 and −0.48 GPa, which is a bulk modulus of 25.8 GPa. Each 1% of volume changes a by 0.27%, b by 0.56% and c by 0.10%, and the angles too.", "The r²SCAN+rVV10 gap changes by −17 meV when squeezed and by +16 meV when stretched, so dE/d ln V is 0.84 eV and dE/dP is −32.5 meV per GPa.", "The least direct gap changes by −17 meV when squeezed and by +18 meV when stretched, so its dE/d ln V is 0.88 eV and its dE/dP is −34.0 meV per GPa.", "A slope of under 1 eV in the volume is within the method's error, so even its sign is unsure."]}, "run_times": {"this_property": ["r²SCAN+rVV10 relaxation in a fixed cell, 9 runs (56 atoms, 72 k-points): from 36 s (2 steps) to 1.8 min (9 steps) on 16 vCPUs, summing to 12 min.", "r²SCAN+rVV10 single point with band energies, 3 runs (56 atoms, 18 k-points): from 18 s (bands at 35 k-points) to 19 s (bands at 36 k-points) on 16 vCPUs (AMD EPYC), summing to 55 s.", "Together these used 3.4 vCPU-hours."]}}